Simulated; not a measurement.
{"property": "core-level binding energies and their shifts (XPS)", "surface": "β-Si₃N₄(0001) with 6.0 NH₂ and 6.0 NH per nm²", "species": "What this step leaves on the surface.", "step": "Co-reactant's ligand exchange, on β-Si₃N₄(0001) with 6.0 NH₂ and 6.0 NH per nm²: first HfCp(NMe₂)₃ binds at N–H and loses NMe₂ as HNMe₂; and in this step NH₃ replaces the grafted group's NMe₂ with NH₂, releasing HNMe₂", "equation": "N–Hf(C₅H₅)(NMe₂)₂* + NH₃ → N–Hf(C₅H₅)(NH₂)(NMe₂)* + HNMe₂", "notation": "A star marks what is bound to the surface. The atoms before a grafted atom count the surface's hydrogens that its ligands have taken, and it may be bonded to more. Cp is cyclopentadienyl and NMe₂ is dimethylamido.", "molecules": ["HfCp(NMe₂)₃, (cyclopentadienyl)tris(dimethylamido)hafnium", "NH₃, ammonia", "HNMe₂, dimethylamine"], "structure_from": "r²SCAN+rVV10 in our DFT code relaxed it, after a search with a learned potential. In that functional the step's energy is -0.15 eV, where a negative one is downhill. That doesn't show that the step occurs, and the product may have lower forms.", "series": ["Core levels after a step on several surfaces: first HfCp(NMe₂)₃ binds at X–H and loses NMe₂ as HNMe₂; and in this step NH₃ replaces the grafted group's NMe₂ with NH₂, releasing HNMe₂, changing the surface", "Core levels after a step on β-Si₃N₄(0001) with 6.0 NH₂ and 6.0 NH per nm²: first M(C₅H₅)(NMe₂)₃ binds at N–H and loses NMe₂ as HNMe₂; and in this step NH₃ replaces the grafted group's NMe₂ with NH₂, releasing HNMe₂, changing the central atom M", "Core levels after a step on β-Si₃N₄(0001) with 6.0 NH₂ and 6.0 NH per nm²: first a precursor of Hf binds at N–H and loses NMe₂ as HNMe₂; and in this step NH₃ replaces the grafted group's NMe₂ with NH₂, releasing HNMe₂, changing the rest of the precursor", "Core levels after a step on β-Si₃N₄(0001) with 6.0 NH₂ and 6.0 NH per nm²: first HfCp(NMe₂)₃ binds at N–H and loses NMe₂ as HNMe₂; and in this step HY replaces the grafted group's NMe₂ with Y, releasing HNMe₂, changing the molecule HY"], "slab": "The slab was cut from the bulk crystal, with five atomic planes. Its lowest layers are held at the bulk's places, and their cut bonds are capped with H. Its top was annealed with the learned potential PET-MAD-S 1.6, and r²SCAN+rVV10 then chose among several forms. Here its cell has 45 Si, 71 N, 57 H, Hf and 7 C in all, on 1.50 nm², which makes 0.67 of the added species per nm². The crystal's own narrow channels run straight through the slab, to its held back.", "definition": "A binding energy is the energy that takes one electron out of that atom's core shell, with the other electrons relaxed and the nuclei held, as in the main line of an X-ray photoelectron spectrum (XPS). It counts from the clean face's vacuum level, with the substrate's own lines held where they are on the clean face, as spectra are aligned in practice. A measured spectrum counts from the sample's Fermi level, and so lies several eV lower, so it's the distances between the lines here, the substrate's included, that compare with one. A shift is this line less the other, so that a positive one is a higher binding energy. Its initial-state part is the change in the depth of the shell's Kohn–Sham level without a hole, and its final-state part is the rest, which is negative where the hole is better screened. Satellites, multiplets and vibrations are left out.", "method": "Plane-wave PAW DFT in VASP 6.6.1, in r²SCAN, HSE06 and PBEsol, all on that one structure, with a cutoff of 450 eV, real-space projectors, Gaussian smearing of 0.05 eV, the Γ point, and the Coulomb kernel cut off across the vacuum. The PAW files are Si_GW, N_GW, H, Hf_sv_GW and C. Each energy is the difference of two self-consistent total energies, with and without the hole (ΔSCF). The hole is spherical and has no spin, and the rest of the core is frozen. The runs have no spin. The electron leaves the slab. Our own classical correction turns the thin slab, with a hole in every cell, into a thick solid with one hole. It treats the hole as a charge in a layered dielectric (after Komsa and Pasquarello, Phys. Rev. Lett. 110, 095505, 2013), whose permittivity is the slab's own answer to a field in r²SCAN. With a hole the bands' fillings are held, with few or no empty bands, so VASP's warnings of too few bands and of their order are expected. The energy is minimised until a step gains under 3 meV, or for at most 16 steps (twice, if those still gain over 30), in PBEsol from the ground state's orbitals, and then in each other functional from the last one's. That aims at the state which grows out of the ground state, though where the hole pulls an empty level down, electrons can drift into it. Charges are Bader's, from critic2, and count the hole's own. They're only a rough guide to a shift, since a hole makes its atom's basin swell, and the border between two atoms of one element moves easily. So a species' gain of Bader electrons overstates what the hole draws from the slab, most of all where its atom is bonded to the surface. A bond here is a distance within about 0.4 Å of the sum of two covalent radii.", "scale": "The calculation gives only differences, so each functional is made to match one measured line of each element, which no shift depends on: Hf 4f7/2 at 14.2 eV from the Fermi level in hafnium (as given by the X-Ray Data Booklet), with HSE06 made to match r²SCAN on HfCl4 gas instead; N 1s at 405.52 eV in NH3 gas (as given by Jana and Herbert, 2023); C 1s at 290.84 eV in CH4 gas (as given by Wang and Chong, 2025); Si 2p3/2 at 107.1 eV in SiH4 gas (our estimate from the 107.3 eV that Ozaki et al., 2016 give for Si 2p, which we take for the doublet's centre). ", "known_errors": "Our lab check was on OH, water and small molecules on oxides, half of them on TiO₂. r²SCAN missed 14 measured shifts between two lines of one element in one sample by 0.30 eV on average, or 11% of their mean size (HSE06 by 0.31 eV and PBEsol by 0.29 eV), and by 1.1 at most, and had the right sign in 14 of the 14 of 0.2 eV or more. It missed 4 distances between lines of unlike elements by 0.34 eV on average, or 0.16% (HSE06 by 0.26 eV and PBEsol by 0.53 eV), and by 0.5 at most. That met our own marks. It had no case like this one, with such a species on this sort of substrate, so these values' errors may be larger. A transition metal's own line in a compound is less sure: r²SCAN missed 6 measured shifts of Ti, Cr, Fe and Co between gases by 0.45 eV on average, or 18% (HSE06 by 0.30 eV). The scale of Hf is set in a metallic crystal, and carries over to other materials less well. On such scales r²SCAN's binding energies of gases were off from measurements by -0.1 to +0.1 eV for Sn, -1.2 to -0.3 eV for Ti, -1.1 to -0.3 eV for Cr, +0.3 to +0.4 eV for Fe and +0.2 to +0.9 eV for Co (at most 0.3%), and no other element was tested. A distance between such a line and another element's has that error too, and shifts between like compounds should be surer. On the molecules by which we chose the PAW files, r²SCAN's shifts differed on average from those of all-electron PySCF, whose whole core relaxes, by 0.04 eV for Hf (2%; 3 molecules; 0.25 eV in the final-state part alone), 0.04 eV for N (1%; 8 molecules; 0.02 eV in the final-state part alone), 0.05 eV for C (1%; 10 molecules; 0.03 eV in the final-state part alone) and 0.18 eV for Si (7%; 6 molecules; 0.11 eV in the final-state part alone). In tests on a few insulators and semiconductors, a line moved by 0.03 eV on average and 0.16 at most with the holes twice as far apart, at the same coverage (21 holes, in PBEsol); by 0.03 eV on average and 0.10 at most with a thicker slab (9 holes, in PBEsol); by 0.01 eV on average and 0.08 at most with a finer k-mesh (15 holes, in PBEsol); by 0.03 eV on average and 0.13 at most with a cutoff of 600 eV and exact projectors (9 holes, in r²SCAN). Between our thin slabs of one compound, the distance of the substrate's own lines from each other varies by up to about 0.4 eV (0.7 in SrTiO₃). No shift of a surface species from a free molecule was checked against measurements, and such a one also has the error of the face's vacuum level. The lines are for this coverage, and include the field of the species in the other cells. In three PBEsol tests outside metals, a quarter of the coverage moved a line by 0.14 to 0.37 eV, or 14 to 27% of the species' change to the vacuum level. A line also depends on its structure: bonds 0.02 Å shorter moved one molecule's Hf 4f by 0.22 eV.", "substrate": {"about": "Its own lines are of a hole on one atom near the clean slab's middle, which is only 4 Å under its outermost atoms, moved by their initial-state shifts to the mean of that element's atoms there.", "binding_energy_eV": {"Si 2p3/2": {"r²SCAN": 104.67, "HSE06": 104.68, "PBEsol": 104.55}, "N 1s": {"r²SCAN": 400.42, "HSE06": 400.44, "PBEsol": 400.55}}, "standard_deviation_of_those_atoms'_levels_in_r²SCAN_eV": {"Si": 0.05, "N": 0.1}, "electronic_permittivity_in_the_slab's_middle_in_r²SCAN": 4.1, "change_of_the_vacuum_level_from_the_clean_face's_in_r²SCAN_eV": 0.21}, "lines": [{"line": "Hf 4f7/2", "atom": "Hf1", "which_is": "Hf in C7H13HfN2, bonded to 2 N and 5 C, and to N of the surface", "atoms_like_it_with_itself": 1, "bond_lengths_ang": {"N": [2.02, 2.06], "C": [2.5, 2.5, 2.53, 2.53, 2.55], "surface N": [2.05]}, "height_over_the_clean_face's_outermost_heavy_atom_ang": 2.0, "binding_energy_eV": {"r²SCAN": 19.54, "HSE06": 19.47, "PBEsol": 19.25}, "shifts": [{"from": "free HfCp(NMe2)3's Hf bonded to 3 N and 5 C", "eV": {"r²SCAN": -0.9, "HSE06": -0.92, "PBEsol": -0.92}, "initial-state_part_in_r²SCAN_eV": -0.22, "final-state_part_in_r²SCAN_eV": -0.68}], "in_r²SCAN": {"bader_charge_without_and_with_the_hole_e": [2.32, 2.3], "species'_gain_of_bader_electrons_with_the_hole": 0.29, "correction_for_the_hole's_images_already_included_eV": 2.43}}, {"line": "N 1s", "atom": "N2", "which_is": "N in C7H13HfN2, bonded to 2 H and Hf", "atoms_like_it_with_itself": 1, "bond_lengths_ang": {"H": [1.01, 1.02], "Hf": [2.02]}, "hydrogen_bonds": ["donated to N, 2.08 Å from the H"], "height_over_the_clean_face's_outermost_heavy_atom_ang": 2.1, "binding_energy_eV": {"r²SCAN": 401.38, "HSE06": 401.39, "PBEsol": 401.44}, "shifts": [{"from": "the substrate's own line", "eV": {"r²SCAN": 0.96, "HSE06": 0.96, "PBEsol": 0.89}, "initial-state_part_in_r²SCAN_eV": 0.46, "final-state_part_in_r²SCAN_eV": 0.5}, {"from": "free NH3's N bonded to 3 H", "eV": {"r²SCAN": -4.14, "HSE06": -4.13, "PBEsol": -4.08}, "initial-state_part_in_r²SCAN_eV": -1.25, "final-state_part_in_r²SCAN_eV": -2.89}], "in_r²SCAN": {"bader_charge_without_and_with_the_hole_e": [-1.42, -1.3], "species'_gain_of_bader_electrons_with_the_hole": 0.17, "correction_for_the_hole's_images_already_included_eV": 2.42}}, {"line": "C 1s", "atom": "C3", "which_is": "C in C7H13HfN2, bonded to H, 2 C and Hf", "atoms_like_it_with_itself": 5, "bond_lengths_ang": {"H": [1.08], "C": [1.41, 1.42], "Hf": [2.53]}, "height_over_the_clean_face's_outermost_heavy_atom_ang": 4.1, "binding_energy_eV": {"r²SCAN": 288.97, "HSE06": 289.07, "PBEsol": 289.01}, "shifts": [{"from": "free HfCp(NMe2)3's C bonded to H, 2 C and Hf", "eV": {"r²SCAN": -0.96, "HSE06": -0.96, "PBEsol": -0.98}, "initial-state_part_in_r²SCAN_eV": -0.25, "final-state_part_in_r²SCAN_eV": -0.71}], "in_r²SCAN": {"bader_charge_without_and_with_the_hole_e": [-0.09, -1.28], "species'_gain_of_bader_electrons_with_the_hole": 0.14, "range_of_the_like_atoms'_initial-state_shifts_from_this_one_eV": [-0.09, 0.03], "correction_for_the_hole's_images_already_included_eV": 2.57}}, {"line": "N 1s", "atom": "N4", "which_is": "N in C7H13HfN2, bonded to 2 C and Hf", "atoms_like_it_with_itself": 1, "bond_lengths_ang": {"C": [1.45, 1.45], "Hf": [2.06]}, "hydrogen_bonds": ["accepted from N, 2.24 Å from the H"], "height_over_the_clean_face's_outermost_heavy_atom_ang": 2.5, "binding_energy_eV": {"r²SCAN": 401.83, "HSE06": 401.84, "PBEsol": 402.0}, "shifts": [{"from": "the substrate's own line", "eV": {"r²SCAN": 1.41, "HSE06": 1.41, "PBEsol": 1.45}, "initial-state_part_in_r²SCAN_eV": 1.05, "final-state_part_in_r²SCAN_eV": 0.36}, {"from": "free HfCp(NMe2)3's N bonded to 2 C and Hf (the mean of 3 such atoms, at 402.88 eV in r²SCAN, which lie from 402.71 to 402.98)", "eV": {"r²SCAN": -1.05, "HSE06": -1.03, "PBEsol": -1.08}, "initial-state_part_in_r²SCAN_eV": -0.3, "final-state_part_in_r²SCAN_eV": -0.75}], "in_r²SCAN": {"bader_charge_without_and_with_the_hole_e": [-1.3, -1.2], "species'_gain_of_bader_electrons_with_the_hole": 0.15, "correction_for_the_hole's_images_already_included_eV": 2.48}}, {"line": "C 1s", "atom": "C5", "which_is": "C in C7H13HfN2, bonded to 3 H and N", "atoms_like_it_with_itself": 2, "bond_lengths_ang": {"H": [1.09, 1.1, 1.1], "N": [1.45]}, "height_over_the_clean_face's_outermost_heavy_atom_ang": 3.3, "binding_energy_eV": {"r²SCAN": 289.72, "HSE06": 289.73, "PBEsol": 289.67}, "shifts": [{"from": "free HfCp(NMe2)3's C bonded to 3 H and N", "eV": {"r²SCAN": -1.04, "HSE06": -1.04, "PBEsol": -1.06}, "initial-state_part_in_r²SCAN_eV": -0.34, "final-state_part_in_r²SCAN_eV": -0.7}], "in_r²SCAN": {"bader_charge_without_and_with_the_hole_e": [0.36, -0.76], "species'_gain_of_bader_electrons_with_the_hole": 0.11, "range_of_the_like_atoms'_initial-state_shifts_from_this_one_eV": [0.0, 0.11], "correction_for_the_hole's_images_already_included_eV": 2.55}}, {"line": "N 1s", "atom": "N6", "which_is": "surface N bonded to H and Si, and to Hf of the species", "atoms_like_it_with_itself": 1, "bond_lengths_ang": {"H": [1.02], "Si": [1.71], "species Hf": [2.05]}, "hydrogen_bonds": ["donated to N, 2.00 Å from the H"], "height_over_the_clean_face's_outermost_heavy_atom_ang": 0.0, "binding_energy_eV": {"r²SCAN": 400.35, "HSE06": 400.38, "PBEsol": 400.48}, "shifts": [{"from": "the substrate's own line", "eV": {"r²SCAN": -0.07, "HSE06": -0.06, "PBEsol": -0.08}, "initial-state_part_in_r²SCAN_eV": -0.06, "final-state_part_in_r²SCAN_eV": -0.01}], "in_r²SCAN": {"bader_charge_without_and_with_the_hole_e": [-1.82, -1.49], "correction_for_the_hole's_images_already_included_eV": 2.24}}], "agreement_of_the_functionals": {"shifts_whose_sign_they_agree_on": 7, "shifts_whose_sign_they_disagree_on": 0, "other_shifts_within_0.1_eV_of_zero_in_one_or_more": 1, "their_mean_span": "0.04 eV, or 3% of the shifts' mean size"}, "clean_face's_top_atoms'_binding_energies_in_r²SCAN_eV": ["N bonded to 2 H and Si, 0.0 Å deep: 402.16", "N bonded to H and 2 Si, 1.5 Å deep: 400.95", "N bonded to 3 Si, 1.2 Å deep: 400.59", "N bonded to 3 Si, 2.9 Å deep: 400.64"], "structure": {"about": "In Å, with z along the outward normal. The atoms with lines are numbered, and the rest of the species and the slab's nearest atoms follow.", "cell_ang": [[13.158, 0.0, 0.0], [-6.579, 11.395, 0.0], [0.0, 0.0, 24.0]], "atoms": ["Hf1 0.00 0.00 0.00", "N2 1.83 0.84 0.13", "C3 0.53 -1.26 2.13", "N4 -1.25 1.56 0.53", "C5 -0.89 2.73 1.30", "N6 -0.42 -0.38 -1.97", "C -1.17 -2.05 0.81", "C 0.06 -2.52 0.27", "C 1.10 -2.03 1.09", "C -0.87 -1.28 1.96", "H -2.15 -2.24 0.41", "H 0.18 -3.10 -0.63", "H 2.16 -2.18 0.91", "H 1.07 -0.73 2.90", "H -1.59 -0.78 2.60", "C -2.67 1.29 0.62", "H -1.15 2.63 2.36", "H 0.18 2.92 1.23", "H -1.42 3.63 0.93", "H -2.93 0.38 0.07", "H -3.27 2.10 0.18", "H -3.00 1.16 1.66", "H 2.11 1.58 -0.53", "H 2.61 0.61 0.73", "H -0.57 -1.37 -2.18", "Si -0.83 0.49 -3.39", "N 2.03 3.09 -1.96", "H -1.75 2.88 -1.20", "H -3.60 -0.39 -1.91", "H 1.34 3.51 -1.36", "H 0.62 -2.90 -2.86", "H 1.64 -4.81 -1.15", "H -1.74 -4.45 -1.16", "H 3.69 0.27 -1.80", "H 1.87 0.11 -2.77", "H 2.91 3.58 -1.95", "N 2.00 -4.41 -2.01", "H -5.00 -0.91 -1.15", "H -2.89 -3.48 -1.91", "N -2.17 3.36 -1.99", "N -0.17 2.08 -3.26", "H -2.83 4.08 -1.75", "N -2.53 0.72 -3.51", "N -4.58 -0.60 -2.02", "N -0.16 -2.82 -3.50", "N -0.42 -0.35 -4.87", "N -2.22 -4.23 -2.02", "Si 1.53 2.30 -3.41"]}, "run_times": ["the ground state of a slab in VASP, in PBEsol and then r²SCAN and then HSE06, with its answer to a field (181 atoms): 2,749 s on 16 vCPUs (AMD EPYC).", "a core hole of a slab in VASP, in PBEsol and then r²SCAN and then HSE06, 6 runs (181 atoms): 1,307 to 2,373 s each on 16 vCPUs (AMD EPYC, Intel Xeon)."]}